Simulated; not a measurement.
{"formula": "Na2NiMnO4", "space_group": "P2/m", "property": "Bader charges", "method": {"name": "r²SCAN+U (U = 2.4 eV on Ni and 1.7 eV on Mn), with Bader's analysis of the density", "program": "our DFT code", "known_error": "In our tests on over 100 crystals, our DFT code's and VASP's mean charges of an element differed by 0.01 e in the median, and by about 0.3 e at most, in perchlorates, where our DFT code's match a calculation with all the electrons."}, "notes": ["A Bader charge is not an oxidation state: in a salt it's usually smaller, and in an alloy it also counts how the atoms share the space.", "Our own script averages the atoms' charges, and gives any maximum of the density on a bond between two like atoms of a non-metal or metalloid to those atoms.", "The remaining notes are on the crystal's structure and ground state.", "In our tests on oxides, the gap in r²SCAN with a U missed measured ones by 0.5 eV on average, and was about as often too wide as too narrow.", "r²SCAN+U can choose the wrong magnetic order, or give one to a crystal that really has none."], "caution": "The crystal's structure or ground state is in some doubt; see the notes after the results.", "values": {"mean_charges_e": {"Na": 0.86, "Ni": 1.28, "Mn": 1.97, "O": -1.24}, "mean_basin_volumes_Å3": {"Na": 7.5, "Ni": 8.9, "Mn": 6.9, "O": 12.4}}, "structure": {"cell": {"a": 5.196, "b": 2.951, "c": 5.518, "beta": 108.16}, "sites": [["Na", "1a", 0, 0, 0], ["Na", "1e", 0.5, 0.5, 0], ["Ni", "1f", 0, 0.5, 0.5], ["Mn", "1g", 0.5, 0, 0.5], ["O", "2m", 0.2557, 0, 0.6964], ["O", "2n", 0.2877, 0.5, 0.3021]], "relaxed_in": "r²SCAN+U (U = 2.4 eV on Ni and 1.7 eV on Mn)", "starting_structure": "a guess, made by putting other elements into another crystal's structure, and relaxing or resizing it with learned potentials"}, "ground_state": {"method": "r²SCAN+U", "program": "our DFT code", "energy_above_hull_meV_per_atom": 20, "magnetic_order": "ferrimagnetic", "kind_of_order_is_decided_in_this_method": false}, "notes_on_the_results": {"notes": ["The remaining notes are on the crystal's structure and ground state.", "The crystal lies 20 meV per atom above another structure of this formula, one from our own calculations in space group P2/c.", "The magnetic order is undecided, since the lowest states are too close to rank with confidence.", "The gap depends on the order: in r²SCAN+U and on the same k-points, another state, with opposed spins and no net moment, has a gap that is 0.16 eV wider."]}, "run_times": {"this_property": ["Our DFT code, r²SCAN+U single point with Bader charges (8 atoms, 480 k-points, spin-polarised): 9 s on 16 vCPUs (AMD EPYC)."]}}